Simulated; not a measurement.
{"formula": "IrAs3", "space_group": "Im-3", "property": "relaxed structure and ground state", "method": {"name": "OFR2", "program": "VASP 6.6.1", "in_general": "The crystal is relaxed with density functional theory in VASP, a plane-wave PAW code, using OFR2, a meta-GGA functional that takes the density's Laplacian in place of the orbitals' kinetic energy, with spin. DFT starts from a learned potential's guess (PET-MAD or PET-OMat) where that lies near the starting structure, and from the starting structure too where the guess goes far. A few collinear magnetic orders are tried wherever a moment survives, and the relaxation keeps the starting symmetry unless such an order lowers it. All this is at 0 K, for perfectly ordered crystals, without zero-point energy, spin–orbit coupling, a Hubbard U or long-range dispersion forces. VASP gives the energies, forces and stresses, and our own optimiser moves the atoms and the cell, with the stress corrected for the finite cutoff. In our tests 14 of 17 magnets with up to four atoms gave a result, for 4 to 38 core-hours each, and most larger ones hadn't after three hours on 16 CPUs. Its stress missed its energy's slope by enough to move the volumes of elemental H, Mn and Fe by 4 to 5%, and its forces on Zr were noisy by up to 0.08 eV/Å. Two elements that it doesn't take here converged in it to energies that seem too low by over 0.1 eV per atom, and a compound could do the same.", "caveats": ["In our tests this functional took one or more elements, which it isn't run on, to energies that seem too low by over 0.1 eV per atom. A compound could do the same."]}, "values": {"volume_Å3_per_atom": 19.11, "density_g_per_cm3": 9.06, "formation_energy_eV_per_atom": -0.475, "band_gap_eV": 0.26, "least_direct_gap_eV": 0.26, "magnetic_order": "none"}, "structure": {"cell": {"a": 8.488}, "sites": [["Ir", "8c", 0.25, 0.25, 0.25], ["As", "24g", 0, 0.1455, 0.3477]], "relaxed_in": "OFR2", "starting_structure": "a measured one from the Crystallography Open Database", "before_relaxation": {"space_group": "Im-3", "cell": {"a": 8.467}, "sites": [["Ir", "8c", 0.25, 0.25, 0.25], ["As", "24g", 0, 0.1454, 0.3477]]}}, "measured": ["Measured at an unlisted temperature: a = 8.467 Å (Acta Chemica Scandinavica A 28, 99, 1974; COD 9016517). The relaxed volume is 0.8% larger. In the measured cell, the relaxed fractional coordinates put every atom within 0.01 Å of its measured place."], "notes_on_the_results": {"notes": ["Relaxed IrAs₃: space group Im-3, 16 atoms in the primitive cell, 19.11 Å³ per atom, 9.06 g/cm³", "Neighbours: Ir has 6 As at 2.44 Å [IrAs₆ octahedron, angles 84 to 96°]. As has 2 Ir at 2.44 Å and 2 As at 2.47 and 2.59 Å.", "Formation energy: −0.475 eV per atom, from fcc Ir (space group Fm-3m) and grey As (space group R-3m).", "Magnetism: no moments survive from a start with parallel spins.", "Band gap (OFR2): 0.26 eV, direct, at Γ."]}, "run_times": {"this_calculation": ["VASP, OFR2 single point, 2 runs (16 atoms): 3.1 min (3×3×3 k-mesh, spin-polarised, light settings) and 4.8 min (4×4×4 k-mesh) on 4 vCPUs (AMD EPYC).", "The learned potential PET-OMat, finite-difference Hessian to precondition DFT's relaxation (16 atoms): 8 s on 4 vCPUs (AMD EPYC).", "VASP, OFR2 relaxation (16 atoms, 32 k-points, 3 steps): 4.9 min on 16 vCPUs (AMD EPYC).", "VASP, OFR2 single point with band energies (16 atoms, 4×4×4 k-mesh, bands at 39 k-points): 5.3 min on 16 vCPUs (AMD EPYC).", "Together these used 3.3 vCPU-hours."]}}